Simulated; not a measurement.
{"formula": "Li2Ti3O7", "space_group": "P2_1/m", "property": "refractive index and optical absorption", "method": {"name": "r²SCAN by independent particles, moved to HSE06's gap, without excitons, local fields, phonons or spin–orbit coupling", "program": "dft", "known_error": "In our tests on 54 crystals with direct gaps over 1.2 eV, it missed the refractive index measured below the gap by 3% on average, while Abbe numbers were about a quarter too high, and absorption near the edge was often only half the measured."}, "notes": ["The onsets share the error of HSE06's gap. In our tests on 35 oxides of early transition metals to which it gave over 4 eV, HSE06's gap was always wider than the measured one, mostly an edge of absorption, by 1.0 eV on average.", "The remaining notes are on the crystal's structure and ground state.", "In a wide-gap oxide of Ti, V, Nb, Ta, Mo or W, the gap in r²SCAN is typically 0 to 15% below the measured edge of absorption, by our tests."], "caution": "The crystal's structure or ground state is in some doubt; see the notes after the results.", "structure": {"cell": {"a": 7.535, "b": 3.727, "c": 9.363, "beta": 97.35}, "sites": [["Li", "2e", 0.0741, 0.25, 0.0939], ["Li", "2e", 0.9004, 0.25, 0.6751], ["Ti", "2e", 0.2345, 0.25, 0.8416], ["Ti", "2e", 0.3348, 0.25, 0.5322], ["Ti", "2e", 0.4473, 0.25, 0.2211], ["O", "2e", 0.0093, 0.25, 0.8756], ["O", "2e", 0.1465, 0.25, 0.6291], ["O", "2e", 0.2432, 0.25, 0.3366], ["O", "2e", 0.3207, 0.25, 0.051], ["O", "2e", 0.4929, 0.25, 0.7425], ["O", "2e", 0.5944, 0.25, 0.4513], ["O", "2e", 0.6957, 0.25, 0.1641]], "relaxed_in": "r²SCAN", "starting_structure": "a calculated one from the Materials Project"}, "values": {"refractive_index_at_long_wavelengths": 2.08, "electronic_permittivity": 4.33, "refractive_index_at_589_nm": 2.14, "refractive_index_at_589_nm_by_polarisation": {"at 21° from a": 2.11, "along b": 2.12, "at 14° from c": 2.19}, "birefringence_at_long_wavelengths": 0.078, "birefringence_at_589_nm": 0.088, "abbe_number": 26, "onset_of_direct_absorption_at_1_per_μm_eV": 4.85, "onset_above_band_gap_eV": 0.04, "onset_of_direct_absorption_at_10_per_μm_eV": 5.11, "direct_absorption_at_589_nm_per_μm": 0, "efficiency_of_an_ideal_solar_cell_0.5_μm_thick_by_direct_absorption_percent": 0.0}, "ground_state": {"method": "r²SCAN", "program": "dft", "energy_above_hull_meV_per_atom": 20, "magnetic_order": "none"}, "notes_on_the_results": {"notes": ["Every transition is moved up by 1.27 eV, which makes the least direct gap 4.85 eV, as in HSE06. The band gap in HSE06 is 4.81 eV, and without phonons nothing is absorbed between the two.", "The transition across r²SCAN's least direct gap, at Γ, is weak: its Kane energy 2|p|²/m is 0.80 eV, as a mean over polarisations. The first transition at that point whose mean Kane energy is 1 eV or more lies 1.27 eV higher.", "Some polarisation reaches 1 per μm at 4.85 eV, and at 5.09 eV all of them do, a spread of 0.24 eV. The first polarisation lies along b and the last at 25° from a, 90° apart.", "Up to 12 eV, the mean ε₂, smoothed, has peaks of 6.9 at 6.5 eV and 6.3 at 8.9 eV.", "The remaining notes are on the crystal's structure and ground state.", "Learned potentials relaxed some other structures of this formula and put them higher, and DFT didn't calculate them, so one may still be lower."]}, "run_times": {"this_property": ["HSE06 single point with band energies (24 atoms, 30 k-points, bands at 12 k-points): 34 s on 16 vCPUs (AMD EPYC).", "r²SCAN single point with independent-particle optics, 2 runs (24 atoms, 72 k-points): 32 s (1 k-point for the optics, 68 empty bands) and 19 min (92 empty bands) on 4 vCPUs (AMD EPYC).", "Together these used 89 vCPU-minutes."]}}